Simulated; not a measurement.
{"formula": "LiLa2CuO2S2", "space_group": "P-4m2", "property": "band gap", "method": {"name": "HSE06, without phonons or spin–orbit coupling, but for the values that name the coupling", "program": "dft", "known_error": "In our tests on 80 compounds of Cu or Ag, HSE06 missed the measured gap by 0.35 eV on average, and was usually too narrow."}, "structure": {"cell": {"a": 3.998, "c": 8.562}, "sites": [["Li", "1a", 0, 0, 0], ["La", "2g", 0, 0.5, 0.3531], ["Cu", "1b", 0.5, 0.5, 0], ["O", "1c", 0.5, 0.5, 0.5], ["O", "1d", 0, 0, 0.5], ["S", "2g", 0, 0.5, 0.8434]], "relaxed_in": "r²SCAN", "starting_structure": "a calculated one from the Open Quantum Materials Database"}, "values": {"band_gap_eV": 3.33, "gap_type": "direct", "valence_top_at": "Γ", "conduction_bottom_at": "Γ", "least_direct_gap_eV": 3.33, "band_gap_with_spin_orbit_eV": 3.32}, "ground_state": {"method": "r²SCAN", "program": "dft", "energy_above_hull_meV_per_atom": 0, "band_gap_eV": 2.42, "magnetic_order": "none"}, "notes_on_the_results": {"notes": ["The gap with spin–orbit coupling is HSE06's, less the 0.01 eV that the coupling takes from the gap in r²SCAN on this structure."]}, "run_times": {"this_property": ["HSE06 single point with band energies (8 atoms, 64 k-points, bands at 1 k-point): 14 s on 16 vCPUs (Intel Xeon).", "r²SCAN+SOC single point with band energies (8 atoms, 64 k-points, with a search for the band edges over many further k-points): 19 s on 16 vCPUs (Intel Xeon).", "Together these used 8.8 vCPU-minutes.", "Of these, the runs added for a study of the band edges with spin–orbit coupling (methods run: r²SCAN+SOC) used 5.1 vCPU-minutes.", "A calculation may also rest on runs that weren't added for it."]}}